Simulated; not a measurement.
{"formula": "Zr2V4Sn3C3", "space_group": "C2/c", "property": "orbital make-up of the electronic states", "method": {"name": "r²SCAN, with Löwdin's projections of the states", "program": "our DFT code", "known_error": "In our tests on 61 crystals, our DFT code and VASP agreed within 0.05 eV on a centre and 1 point on a share nine times in ten, but another choice of orbitals often changes a share by 10 to 60% of itself, and typically moves a centre by 0.1 eV, or by 0.3 for an early metal's d and 0.7 for a metal's p."}, "notes": ["Our DFT code projects the states on free atoms' orbitals, made orthogonal by Löwdin's method, and our own script averages over energy, so counts and shares are approximate.", "A shell's centre is the mean energy of the middle 80% of its filled states, over all its element's atoms, and its marks are the means around their 10% and 90% points. Its count includes its share of the bonds, so a formally empty shell has one too.", "Energies are from the Fermi level, and states are counted down to −17 eV. A shell may have gaps between its marks, so its centre is a mean and needn't be a level. Weight in a distant band can pull a mark far out, and the centre too.", "Densities of states are of both spins, and are converged to about 5%, except beside narrow peaks and in dips. Those at the Fermi level are averaged over about 0.1 eV, so beside a steep edge they take in its tail.", "The rest of the states lies in shells that aren't named, such as most elements' outer s, or in no orbital, as between the atoms. Most metals' empty p shells aren't projected on, so their neighbours' counts and shares take in part of that weight.", "These states are calculated without spin–orbit coupling, which would split Sn 5p."], "caution": "The crystal's structure or ground state is in some doubt; see the notes after the results.", "values": {"filled_shells": {"Zr 4d": {"electrons_per_atom": 3.1, "centre_eV": null, "lower_mark_eV": null, "upper_mark_eV": -0.7}, "V 3d": {"electrons_per_atom": 3.9, "centre_eV": -2.25, "lower_mark_eV": -5.7, "upper_mark_eV": -0.3}, "Sn 5s": {"electrons_per_atom": 1.4, "centre_eV": -7.89, "lower_mark_eV": -10.8, "upper_mark_eV": -3.3}, "Sn 5p": {"electrons_per_atom": 2.8, "centre_eV": -3.64, "lower_mark_eV": null, "upper_mark_eV": -1.3}, "C 2p": {"electrons_per_atom": 3.3, "centre_eV": -4.01, "lower_mark_eV": -5.3, "upper_mark_eV": -2.7}}, "states_at_the_fermi_level_per_eV_per_atom": 0.56, "mean_states_per_eV_per_atom_in_ranges_from_the_fermi_level": {"−1.5 to 0 eV": 0.48, "−0.3 to 0 eV": 0.57, "0 to 0.3 eV": 0.52, "0 to 1.5 eV": 0.67}, "shares_at_the_fermi_level_percent": {"V 3d": 69, "Zr 4d": 14, "Sn 5p": 9, "C 2p": 4, "Sn 5s": 1, "the rest": 3}, "states_at_the_fermi_level_per_eV_per_atom_of_its_element": {"Zr 4d": 0.46, "V 3d": 1.15, "Sn 5s": 0.032, "Sn 5p": 0.19, "C 2p": 0.089}}, "structure": {"cell": {"a": 9.646, "b": 5.575, "c": 13.808, "beta": 103.47}, "sites": [["Zr", "8f", 0.05, 0.0816, 0.9058], ["V", "8f", 0.108, 0.4143, 0.0721], ["V", "8f", 0.2267, 0.4188, 0.4279], ["Sn", "4e", 0, 0.5343, 0.25], ["Sn", "8f", 0.1918, 0.1079, 0.2507], ["C", "4c", 0.25, 0.25, 0], ["C", "8f", 0.0857, 0.2573, 0.4999]], "relaxed_in": "r²SCAN", "starting_structure": "a calculated one from the Open Quantum Materials Database"}, "ground_state": {"method": "r²SCAN", "program": "our DFT code", "energy_above_hull_meV_per_atom": 72, "magnetic_order": "antiferromagnetic"}, "notes_on_the_results": {"notes": ["Part of Zr 4d lies far down, among the s bands, which pull its lower mark down to −8.4 eV, and can pull its centre too, which comes out at −3.18 eV, so neither is given as a value.", "Part of Sn 5p lies far down, among the s bands, which pull its lower mark down to −8.3 eV, so that isn't given as a value.", "Within 1.5 eV of the Fermi level the density of states, per eV and atom and averaged over about 0.1 eV, is highest (0.90) at +1.10 eV. Within 1.5 eV of the Fermi level it is lowest (0.34) at −1.15 eV.", "The remaining notes are on the crystal's structure and ground state.", "Only some starts reach its moments, and DFT often gives such a metal moments that the real one lacks, so this one's may not be real."]}, "run_times": {"this_property": ["Our DFT code, r²SCAN single point with density of states (24 atoms, 8×8×8 k-mesh, 14×14×14 k-mesh for the density of states, spin-polarised): 56 min on 16 vCPUs (Intel Xeon)."]}}